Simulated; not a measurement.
{"formula": "Zn0.75Mg0.25TiO3", "space_group": "R-3", "property": "random alloy", "of": {"alloy": "Zn1-xMgxTiO3", "x": 0.25}, "method": {"name": "r²SCAN on a special quasirandom cell of 120 atoms, at 0 K and without the entropy of mixing; the gap is HSE06's without spin–orbit coupling, self-consistent on one k-point, plus what a dense mesh adds in the end members, and with degenerate band edges averaged", "program": "The DFT code, and icet 4.0 for the arrangement", "known_error": "In our tests on 35 oxides of early transition metals to which it gave over 4 eV, HSE06's gap was always wider than the measured one, mostly an edge of absorption, by 1.0 eV on average; in 15 alloys, mostly of tetrahedral semiconductors, its bowing was 0.2 eV off on average."}, "notes": ["A point with no name holds a band edge of an end member, and in the alloy may lie on a valley's slope.", "In our tests two codes' mixing energies differed by up to 1.3 meV per atom, which here would be 0.03 eV in the interaction parameter.", "The distances are means over each shared site's 6 nearest atoms.", "The formation energy is relative to hcp Mg, hcp Zn, ω-Ti (lower in r²SCAN than its usual form) and O₂ molecules.", "Coordinates of k are in the reciprocal axes of the conventional cell."], "values": {"band_gap_eV": 4.82, "band_gap_with_spin_orbit_eV": 4.82, "gap_type": "indirect", "valence_top_at": "near k = (0.52, −0.42, 0.21)", "conduction_bottom_at": "near k = (0.09, 0.39, 0.33)", "least_direct_gap_eV": 4.88, "gaps_to_the_conduction_edge_at_other_points_eV": {"near k = (0.13, 0.11, 0.35)": 5.07}, "bowing_at_this_x_eV": 0.5, "end_members_gaps_in_this_structure_eV": {"ZnTiO3": 4.77, "MgTiO3": 5.31}, "mixing_energy_meV_per_atom": -0.7, "interaction_parameter_eV_per_shared_site": -0.019, "formation_energy_eV_per_atom": -2.802, "density_g_per_cm3": 4.87, "volume_Å3_per_atom": 10.29, "volume_above_vegards_law_percent": 0.0, "mean_nearest_neighbour_distances_Å": {"Zn–O": 2.12, "Mg–O": 2.1}}, "structure": {"cell": {"a": 5.066, "c": 13.882}, "sites": [[{"Zn": 0.75, "Mg": 0.25}, "6c", 0, 0, 0.1409], ["Ti", "6c", 0, 0, 0.3546], ["O", "18f", 0.0167, 0.3706, 0.9207]], "relaxed_in": "r²SCAN", "starting_structure": "one between the relaxed ZnTiO3 and MgTiO3, both begun in the structure of ZnTiO3, which is a calculated one from the Materials Project"}, "ground_state": {"method": "r²SCAN", "program": "dft", "energy_above_hull_meV_per_atom": 9}, "notes_on_the_results": {"notes": ["Among measured and predicted phases the hull is of Zn2Ti3O8 (P4_332) and MgZnTiO4 (P4_322), and lies 10 meV per atom below the end members in this structure, from which the mixing energy is taken.", "The structure is the supercell's average, in ZnTiO3's symmetry, and the atoms lie up to 0.07 Å from its sites. A learned potential took the relaxation's first steps, and DFT finished it."]}, "run_times": {"this_property": ["r²SCAN single point, 2 runs (10 atoms): 6 s (432 k-points) and 9 s (98 k-points, spin-polarised) on 4 vCPUs (Intel Xeon).", "r²SCAN relaxation (10 atoms, 98 k-points, 5 steps): 7 s on 4 vCPUs (Intel Xeon 6975P-C).", "r²SCAN single point with band energies, 3 runs (10 atoms, 98 k-points): from 5 s (bands at 30 k-points) to 11 s (bands at 31 k-points) on 4 vCPUs (Intel Xeon), summing to 23 s.", "The learned potential PET-MAD, first guess at the structure, which DFT may not use (10 atoms): 11 s on 4 vCPUs (AMD EPYC).", "r²SCAN single point, 4 runs (10 atoms): from 8 s (98 k-points, spin-polarised) to 13 s (432 k-points) on 4 vCPUs, summing to 41 s.", "r²SCAN relaxation (10 atoms, 98 k-points, 6 steps): 11 s on 4 vCPUs (Intel Xeon).", "r²SCAN relaxation (120 atoms, 2×2×2 k-mesh, 4 steps): 64 s on 16 vCPUs (Intel Xeon).", "r²SCAN single point with band energies, 5 runs (10 atoms): from 6 s (12 k-points, bands at 4 k-points) to 12 s (98 k-points, bands at 66 k-points) on 4 vCPUs (Intel Xeon), summing to 45 s.", "r²SCAN single point with band energies (120 atoms, 1 k-point, bands at 10 k-points): 28 s on 16 vCPUs (AMD EPYC).", "The learned potential PET-MAD, relaxations of the shaken end members, with the choice of their supercell (120 atoms): 42 s on 4 vCPUs (AMD EPYC).", "HSE06 single point with band energies, 4 runs (10 atoms, bands at 4 k-points): from 8 s (12 k-points) to 19 s (4×4×4 k-mesh) on 16 vCPUs, summing to 52 s.", "icet and the learned potential PET-MAD, search for a special quasirandom structure, and its relaxation to start DFT from (120 atoms): 40 s on 4 vCPUs (AMD EPYC).", "r²SCAN+SOC single point with band energies, 2 runs (10 atoms, 12 k-points, bands at 4 k-points): 12 to 13 s each on 4 vCPUs (Intel Xeon).", "HSE06 single point with unfolded bands (120 atoms, 1 k-point, bands at 4 k-points): 19 min on 16 vCPUs (AMD EPYC).", "Together these used 6.0 vCPU-hours.", "Its runs, timed or not, include those on its pure end members."]}}